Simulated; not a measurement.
{"material": "amorphous SiO₂/largely crystalline HfO₂ with an oxide layer of 50% Ac and 50% Zr", "family": "dipole layers between amorphous silica and largely crystalline hafnia", "design": {"dopant": "Zr", "codopant": "Ac", "share": 50}, "added_cations_1e14_per_cm2": {"Ac": 3.63, "Zr": 3.63}, "method": "Learned potentials made this structure. NEP89 quenched the two films, and PET-MAD relaxed them, and then, with every mass set to 25 u, melted the middle of the stack at 5000 K, held it at 3200 K for 4.5 ps, cooled it to 1400 K in 9 ps and then to 100 K, and relaxed it. r²SCAN at 500 eV (PAW, Γ point, dipole correction) then relaxed it for up to 12 steps, towards 0.12 eV/Å. Atoms tagged 0 stayed where the potentials put them, and those tagged 2 moved as one body. The undoped stacks' and crystalline oxides' values were calculated beforehand in the DFT code, with the same PAW files. A threshold shift is the vacuum step of a blank, which is the same stack with a layer of HfO₂, less this stack's.", "check_against_measurements": "This method missed its check: for six elements, differences between mean shifts were 0.32 V off, where 0.25 was allowed and predicting no change gives 0.44. That supports a large change's direction, and not its size. The other quantities are unchecked. No measured shift was compared for Ac. No measured shift was compared for Zr.", "limits": "There is no silicon channel, gate metal or fixed charge, and the layer was put at the interface by hand. The potentials have no explicit long-range electrostatics. PET-MAD's energies favour large dipoles more than r²SCAN's do, so it probably exaggerates differences between layers. The slab's free faces can set its gap. The melt's height is fixed by an assumed volume for each oxide, which the added thickness mostly repeats.", "note": "This is one small glass. Its step scatters from glass to glass by 0.6 to 1.2 V, depending on the layer, so only the mean of many is a prediction. A state's shares are as the DFT code divides it among the atoms, and another division would give other shares.", "zero_of_the_shifts": "The blank only adds HfO₂ to HfO₂, which should shift nothing, yet its vacuum step lies 0.26 ± 0.05 V from that of the stack with no layer, for an unknown cause. So the zero of these shifts is unsure by about that much, and those from the blank were mostly more negative than the measured ones.", "threshold_shift_of_all_cells_V": {"mean": -0.488, "standard_error": 0.071, "cells": 126, "mean_from_the_stack_with_no_layer": -0.225}, "r2SCAN": {"vacuum_step_hafnia_less_silica_eV": -1.863, "slab_gap_eV": 3.818, "highest_filled_state_shares": {"Si": 0.03, "O": 0.96, "Hf": 0.01, "Zr": 0.01, "Ac": 0.0}, "lowest_empty_state_shares": {"Si": 0.0, "O": 0.48, "Hf": 0.51, "Zr": 0.0, "Ac": 0.01}, "threshold_shift_V": 0.323, "largest_force_left_eV_per_angstrom": 0.372, "dopants": {"Ac": {"effective_coordination_number": 5.95, "oxygen_bond_angstrom": 2.558, "share_of_its_oxygens_on_Si": 0.4, "share_of_its_oxygens_on_Hf": 0.64}, "Zr": {"effective_coordination_number": 5.35, "oxygen_bond_angstrom": 2.075, "share_of_its_oxygens_on_Si": 0.53, "share_of_its_oxygens_on_Hf": 0.53}}, "Si_O_Si_bridges": 38, "oxygens_on_one_Si": 20, "O_O_bonds": 0}, "structure_from_the_learned_potentials": {"cell_angstrom": [10.5, 10.5, 30.0], "elements": "Si O Si O O O O Si Si Si O Si Si O O O O O Si O O O Si Si O O Si O O Si Si O Si O O O O O Si O O Si O O O O O Si Si O O O O Si Si O O O O O O Si Si O O O O Si O Si O O O Hf Hf O Hf Hf O Hf Hf O O O O O O O O O Hf Hf Hf O O O O O O O Hf Hf Hf Hf O O O O Hf O O O Hf O O Hf O O O O O Hf O O O O O Hf O O O O Hf O Hf Hf Hf Hf O O O O O Hf Zr O Ac Zr O O Zr O O O O O Zr Ac Ac O O O O Ac O O", "tags": "1111100100001101100111010101011000010011100001010010110000011100101110112221112112112111112221111212111212121111121222121121221211121111121112211111111111111111111111", "positions_angstrom": [[4.084, 10.108, 12.941], [8.069, 1.199, 12.776], [10.493, 5.088, 9.626], [5.701, 10.364, 12.643], [7.471, 0.595, 10.131], [4.228, 0.771, 6.132], [3.615, 0.023, 8.486], [1.325, 6.709, 11.523], [8.544, 1.323, 6.248], [1.654, 8.799, 6.752], [7.317, 7.693, 6.229], [6.32, 3.353, 6.284], [7.506, 5.271, 9.704], [6.628, 3.924, 9.892], [10.498, 6.438, 8.673], [7.365, 5.838, 11.247], [0.248, 5.535, 11.17], [3.289, 8.769, 6.583], [4.272, 9.977, 7.101], [3.748, 8.583, 12.518], [9.366, 9.321, 12.398], [6.957, 7.97, 12.532], [1.027, 1.058, 5.963], [5.421, 3.083, 9.204], [3.034, 5.487, 8.149], [3.425, 0.86, 12.127], [7.544, 6.204, 6.872], [0.886, 8.141, 10.921], [8.376, 9.32, 8.112], [1.808, 0.766, 11.819], [5.939, 2.58, 14.632], [3.107, 3.1, 7.258], [0.102, 6.146, 7.093], [7.594, 2.522, 5.699], [7.888, 10.376, 5.832], [7.497, 2.873, 14.88], [9.104, 5.886, 6.565], [1.35, 9.315, 8.294], [9.936, 8.917, 10.928], [9.833, 10.182, 9.932], [2.703, 6.063, 10.894], [2.081, 4.222, 7.793], [1.308, 1.248, 7.569], [0.946, 4.78, 6.786], [2.177, 1.953, 5.185], [8.975, 4.569, 9.543], [8.712, 1.345, 7.892], [8.192, 7.078, 11.932], [7.343, 9.203, 6.832], [6.665, 4.953, 6.291], [5.643, 2.651, 13.054], [1.139, 9.95, 5.705], [1.355, 10.035, 12.789], [3.738, 5.59, 9.621], [8.544, 0.18, 9.016], [5.803, 9.532, 7.224], [6.145, 2.661, 7.762], [0.892, 7.412, 6.444], [7.179, 6.339, 8.45], [8.779, 9.774, 15.15], [1.133, 4.005, 9.15], [5.685, 10.124, 16.05], [2.012, 0.276, 8.68], [4.918, 3.121, 5.447], [0.543, 7.459, 15.93], [10.025, 1.533, 5.603], [1.75, 0.671, 10.201], [5.46, 4.832, 16.523], [5.122, 1.784, 10.057], [3.613, 2.255, 5.958], [4.962, 6.489, 10.084], [5.6, 6.337, 15.879], [2.185, 9.61, 22.966], [9.191, 7.938, 24.096], [0.452, 5.502, 22.488], [9.828, 4.224, 17.994], [9.084, 2.631, 21.916], [9.68, 0.605, 16.409], [9.2, 4.512, 22.994], [0.68, 5.647, 17.489], [0.411, 2.87, 19.092], [7.441, 6.693, 24.224], [0.634, 1.705, 17.545], [7.368, 1.172, 21.702], [5.689, 1.546, 23.671], [0.945, 8.777, 20.068], [6.872, 4.373, 17.166], [1.833, 4.454, 18.756], [6.278, 9.08, 14.949], [7.442, 3.679, 21.478], [3.932, 0.211, 23.503], [7.433, 0.21, 23.515], [5.688, 7.947, 24.09], [3.732, 8.725, 20.36], [3.982, 2.274, 17.721], [8.476, 1.96, 17.186], [2.211, 10.212, 18.384], [3.943, 9.133, 24.806], [7.514, 8.829, 20.069], [9.191, 1.542, 23.686], [0.853, 8.835, 17.743], [4.116, 7.413, 16.934], [2.336, 10.378, 20.337], [3.951, 5.505, 22.486], [9.012, 5.821, 16.007], [2.19, 1.546, 23.668], [2.258, 2.116, 19.892], [2.18, 7.039, 22.29], [3.817, 3.533, 19.098], [3.763, 0.913, 21.616], [7.488, 6.32, 20.511], [5.543, 2.572, 19.854], [2.172, 2.6, 21.966], [5.702, 4.519, 22.983], [9.285, 2.063, 19.979], [0.43, 0.208, 23.514], [5.682, 7.038, 22.284], [3.941, 6.691, 24.227], [2.273, 7.184, 18.089], [0.437, 9.128, 24.815], [5.024, 3.749, 15.358], [5.745, 7.728, 20.262], [7.43, 9.131, 24.815], [9.648, 4.082, 14.082], [2.2, 4.516, 22.985], [0.442, 6.687, 24.233], [3.882, 3.607, 21.426], [7.456, 5.503, 22.486], [0.421, 3.53, 21.39], [9.081, 6.692, 13.203], [4.39, 9.437, 16.772], [5.69, 9.611, 22.954], [6.305, 1.434, 11.55], [0.438, 6.204, 20.586], [8.559, 3.834, 16.307], [9.113, 7.518, 20.267], [5.723, 2.671, 21.882], [2.187, 7.942, 24.095], [3.219, 7.5, 15.194], [9.844, 7.176, 18.395], [0.805, 0.828, 21.605], [9.194, 7.035, 22.288], [9.185, 9.606, 22.969], [2.285, 7.17, 20.221], [1.875, 8.733, 14.362], [4.143, 4.006, 9.654], [7.832, 7.859, 16.759], [7.73, 9.74, 13.459], [4.314, 5.062, 17.659], [8.879, 7.704, 10.602], [10.445, 5.904, 14.5], [6.797, 10.16, 17.222], [1.424, 6.849, 13.158], [5.481, 1.147, 15.382], [0.053, 1.64, 14.916], [0.88, 2.054, 12.198], [9.76, 2.29, 13.304], [2.618, 1.386, 16.158], [4.939, 6.624, 12.448], [1.135, 9.895, 15.971], [1.14, 4.812, 15.81], [3.442, 10.194, 14.437], [5.692, 7.503, 18.336], [7.262, 1.0, 19.115], [9.57, 9.716, 17.882], [4.026, 6.079, 20.492]]}, "structure_after_r2SCAN": {"cell_angstrom": [10.5, 10.5, 30.0], "elements": "Si O Si O O O O Si Si Si O Si Si O O O O O Si O O O Si Si O O Si O O Si Si O Si O O O O O Si O O Si O O O O O Si Si O O O O Si Si O O O O O O Si Si O O O O Si O Si O O O Hf Hf O Hf Hf O Hf Hf O O O O O O O O O Hf Hf Hf O O O O O O O Hf Hf Hf Hf O O O O Hf O O O Hf O O Hf O O O O O Hf O O O O O Hf O O O O Hf O Hf Hf Hf Hf O O O O O Hf Zr O Ac Zr O O Zr O O O O O Zr Ac Ac O O O O Ac O O", "tags": "1111100100001101100111010101011000010011100001010010110000011100101110112221112112112111112221111212111212121111121222121121221211121111121112211111111111111111111111", "positions_angstrom": [[4.38, 10.581, 12.707], [8.418, 1.563, 12.57], [10.46, 5.144, 9.673], [5.981, 10.852, 12.495], [7.56, 0.569, 10.178], [4.228, 0.771, 6.132], [3.615, 0.023, 8.486], [1.568, 6.892, 11.34], [8.544, 1.323, 6.248], [1.654, 8.799, 6.752], [7.317, 7.693, 6.229], [6.32, 3.353, 6.284], [7.288, 5.395, 9.853], [6.658, 3.818, 10.017], [10.498, 6.438, 8.673], [7.4, 5.979, 11.418], [0.501, 5.667, 11.145], [3.289, 8.769, 6.583], [4.272, 9.977, 7.101], [3.988, 9.071, 12.267], [9.611, 9.502, 12.29], [7.174, 8.263, 12.506], [1.027, 1.058, 5.963], [5.421, 3.022, 9.199], [3.034, 5.487, 8.149], [3.539, 1.328, 12.049], [7.544, 6.204, 6.872], [1.042, 8.297, 10.767], [8.376, 9.32, 8.112], [1.941, 1.102, 11.732], [6.454, 2.942, 14.469], [3.107, 3.1, 7.258], [0.102, 6.146, 7.093], [7.594, 2.522, 5.699], [7.888, 10.376, 5.832], [8.026, 3.246, 14.64], [9.104, 5.886, 6.565], [1.35, 9.315, 8.294], [10.072, 9.011, 10.818], [9.923, 10.247, 9.801], [2.975, 6.315, 10.721], [2.081, 4.222, 7.793], [1.308, 1.248, 7.569], [0.946, 4.78, 6.786], [2.177, 1.953, 5.185], [8.892, 4.757, 9.784], [8.712, 1.345, 7.892], [8.327, 7.236, 11.963], [7.343, 9.203, 6.832], [6.665, 4.953, 6.291], [6.01, 3.048, 12.932], [1.139, 9.95, 5.705], [1.546, 10.388, 12.742], [3.903, 5.523, 9.562], [8.544, 0.18, 9.016], [5.803, 9.532, 7.224], [6.145, 2.661, 7.762], [0.892, 7.412, 6.444], [7.179, 6.339, 8.45], [9.171, 10.241, 14.94], [1.073, 4.035, 9.138], [6.124, 10.512, 15.903], [2.012, 0.276, 8.68], [4.918, 3.121, 5.447], [1.056, 8.007, 15.561], [10.025, 1.533, 5.603], [1.812, 0.773, 10.166], [6.022, 5.247, 16.265], [5.248, 1.701, 10.038], [3.613, 2.255, 5.958], [5.34, 6.084, 10.044], [6.097, 6.691, 15.498], [2.902, 10.048, 22.695], [9.908, 8.376, 23.825], [1.169, 5.94, 22.217], [10.443, 4.604, 17.816], [9.799, 3.068, 21.648], [10.265, 0.994, 16.099], [9.918, 4.95, 22.722], [1.232, 6.07, 17.299], [1.113, 3.262, 18.801], [8.159, 7.131, 23.953], [1.243, 2.201, 17.194], [8.085, 1.609, 21.447], [6.407, 1.984, 23.4], [1.666, 9.215, 19.867], [7.455, 4.859, 16.873], [2.474, 4.876, 18.511], [6.701, 9.446, 14.813], [8.157, 4.111, 21.204], [4.65, 0.648, 23.232], [8.151, 0.648, 23.244], [6.406, 8.384, 23.819], [4.452, 9.169, 20.067], [4.515, 2.686, 17.427], [9.082, 2.367, 16.917], [2.78, 10.72, 18.178], [4.661, 9.57, 24.535], [8.133, 9.21, 19.762], [9.909, 1.98, 23.415], [1.457, 9.344, 17.55], [4.66, 7.786, 16.592], [3.035, 10.823, 20.092], [4.669, 5.943, 22.215], [9.735, 6.253, 16.039], [2.908, 1.984, 23.397], [2.951, 2.548, 19.659], [2.898, 7.477, 22.018], [4.476, 3.915, 18.808], [4.482, 1.354, 21.359], [8.197, 6.697, 20.24], [6.219, 2.979, 19.58], [2.887, 3.05, 21.706], [6.419, 4.957, 22.712], [10.035, 2.46, 19.751], [1.148, 0.646, 23.242], [6.4, 7.476, 22.013], [4.659, 7.129, 23.956], [2.853, 7.646, 17.794], [1.154, 9.566, 24.544], [5.538, 4.108, 15.191], [6.322, 8.124, 19.937], [8.148, 9.569, 24.544], [10.141, 4.478, 14.194], [2.918, 4.954, 22.714], [1.159, 7.125, 23.962], [4.595, 4.058, 21.172], [8.174, 5.94, 22.215], [1.138, 3.972, 21.164], [9.305, 6.896, 13.19], [4.812, 9.792, 16.55], [6.408, 10.049, 22.683], [6.669, 1.909, 11.382], [1.151, 6.625, 20.311], [9.156, 4.242, 16.122], [9.731, 7.946, 20.015], [6.433, 3.106, 21.592], [2.905, 8.38, 23.824], [3.79, 7.835, 14.81], [10.512, 7.682, 18.172], [1.513, 1.252, 21.351], [9.912, 7.473, 22.017], [9.902, 10.044, 22.698], [2.943, 7.602, 19.938], [2.299, 9.134, 14.158], [4.11, 3.893, 9.584], [8.421, 8.326, 16.55], [8.01, 10.106, 13.267], [4.909, 5.494, 17.419], [9.012, 7.778, 10.593], [10.928, 6.343, 14.349], [7.227, 10.546, 17.072], [1.838, 7.142, 12.941], [5.976, 1.521, 15.2], [0.513, 2.012, 14.572], [1.019, 2.423, 11.968], [9.987, 2.766, 13.163], [3.139, 1.989, 15.712], [5.05, 7.016, 12.635], [1.668, 10.395, 15.79], [1.797, 5.363, 15.597], [3.85, 10.59, 14.248], [6.266, 7.874, 18.014], [8.0, 1.349, 18.891], [10.15, 10.206, 17.68], [4.724, 6.544, 20.223]]}, "run_times": ["melt and quench of 2 cells with the learned potential PET-MAD, 64 runs (166 atoms): 3,029 to 5,940 s each on 4 vCPUs (AMD EPYC, Intel Xeon).", "r²SCAN relaxation, 128 runs (166 atoms): 300 to 3,095 s each on 16 vCPUs (AMD EPYC, Intel Xeon).", "HSE06 single point, 4 runs (166 atoms): 790 to 1,558 s each on 16 vCPUs (AMD EPYC, Intel Xeon)."]}